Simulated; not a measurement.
{"formula": "MgPd4Zn2Sn", "space_group": "P4/mmm", "property": "plasma frequency and Fermi velocity", "method": {"name": "r²SCAN", "program": "The DFT code and BoltzTraP2 26.3.1", "known_error": "In our tests on 28 metals, its plasma frequencies missed the measured ones by 13% in the median and were mostly too high, most of all in the magnets Fe and FeSn, at 1.7 and 2.6 times the measured."}, "notes": ["BoltzTraP2 interpolated the bands from 1024 irreducible k-points. The sums over the Fermi surface are at 300 K, without spin–orbit coupling. The plasma frequency is Drude's, unscreened. All electrons are taken to have one mean free path λ, which isn't calculated. Correlations that make electrons heavier are left out."], "values": {"plasma_frequency_eV": 6.74, "rms_fermi_velocity_1e5_m_per_s": 8.72, "resistivity_times_mean_free_path_1e-16_ohm_m2": 9.74, "lowest_plasma_frequency_eV": 6.07, "highest_plasma_frequency_eV": 7.05, "resistivity_times_mean_free_path_along_best_axis_1e-16_ohm_m2": 9.05, "resistivity_times_mean_free_path_along_worst_axis_1e-16_ohm_m2": 11.5}, "structure": {"cell": {"a": 4.464, "c": 6.161}, "sites": [["Mg", "1a", 0, 0, 0], ["Pd", "4i", 0, 0.5, 0.2497], ["Zn", "1b", 0, 0, 0.5], ["Zn", "1c", 0.5, 0.5, 0], ["Sn", "1d", 0.5, 0.5, 0.5]], "relaxed_in": "r²SCAN", "starting_structure": "a calculated one from the Open Quantum Materials Database"}, "ground_state": {"method": "r²SCAN", "program": "dft", "energy_above_hull_meV_per_atom": 59, "magnetic_order": "none"}, "notes_on_the_results": {"notes": ["The plasma frequency is 7.05 eV in the ab plane and 6.07 along c, with a root mean square of 6.74. On their own k-mesh, these sums have 0.35 states per eV and atom at the Fermi level.", "The resistivity times λ is 9.05 × 10⁻¹⁶ Ω m² in the ab plane and 11.5 along c, with a harmonic mean of 9.74."]}, "run_times": {"this_property": ["r²SCAN single point with band energies, 2 runs (8 atoms, 392 k-points): 15 s (bands at 72 k-points) and 19 s (bands at 168 k-points) on 4 vCPUs (AMD EPYC).", "r²SCAN single point with band energies, 5 runs (8 atoms, 392 k-points): from 11 s (bands at 320 k-points) to 15 s (bands at 1,024 k-points) on 16 vCPUs (AMD EPYC), summing to 65 s.", "BoltzTraP2, band interpolation and Boltzmann transport, 4 runs (8 atoms, 6 bands): from 15 s (396 irreducible k-points) to 19 s (1,024 irreducible k-points) on 4 vCPUs (AMD EPYC), summing to 67 s.", "Together these used 24 vCPU-minutes."]}}